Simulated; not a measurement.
{"material": "amorphous Sn₅₄Zn₄₆ oxide", "family": "amorphous oxide semiconductors", "design": {"base": "Sn", "second": "Zn", "second_percent": 46, "third": null, "third_percent": 0, "fourth": null, "fourth_percent": 0}, "nominal_atomic_percent": {"O": 60.63, "Sn": 21.26, "Zn": 18.11}, "method": "One cell of this glass, which learned potentials quenched from the melt and DFT then relaxed. One cell's values scatter about the glass's. Springs kept the hot anions from pairing. So fast a quench leaves more disorder than a real glass has, and the composition may really crystallise or unmix. VASP then calculated the cells in r²SCAN+rVV10 at one k-point, without spin. A cell counts as relaxed if no force is over 0.15 eV/Å. A learned potential proposes how the ions follow a strain or a field, and directions in which it slides are pinned. That can leave one cell's modulus a fifth too high. The moduli are Voigt's averages, an upper bound. Neighbours are counted within 1.32 times the cation's usual distance to its three nearest anions, and their means are over the cations. The mean bond length averages each kind of bond's median. The formation energy is from the elements' crystals and molecules, whose runs had their own cutoff and k-meshes, with no correction. The electrons' responses are plain r²SCAN's. ε∞ is from our DFT code, by perturbation theory on a 3×3×3 mesh, with the cells as VASP had relaxed them. The ions' part of κ is VASP's, with Born charges from a finite field at one k-point. The spectrum is VASP's, of independent electrons on a 3×3×3 mesh, with the empty bands raised by HSE06's shift. Tauc's line is fitted where α is 30,000 to 200,000 per cm, and no gap is given where it ends well below the cells' lowest transitions. The index is at 633 nm, from our DFT code's ε∞, with that spectrum's dispersion.", "check_against_measurements": {"summary": "Against measurements on dense films and bulk glasses of oxides and oxynitrides, this method's mean error, and its root-mean-square error in a change, were: density 1% low and 5% (45 cases); Young's modulus 18% low and 21% (29 cases); index 1% high and 3% (34 cases); dielectric constant κ 3% low and 37% (76 cases); Tauc gap 13% low and 23% (31 cases, and 1 with no value). Over amorphous materials of all sorts, they were 1% high and 2% for 50 bond lengths, and 1% high and 13% for 53 coordination numbers. No formation energy or thermal conductivity was compared. Those cases had ε∞ from VASP's finite field at one k-point, so the index and κ with our DFT code's ε∞ haven't been compared with measurements.", "properties": {"density": {"bar": "met", "least_change_taken_as_resolved": "12%"}, "Young's modulus": {"bar": "missed, with an error in a change of 21% (23% among films), against a bar of 11% and 64% for predicting no change", "least_change_taken_as_resolved": "26%"}, "refractive index": {"bar": "missed, with an error in a change of 4.1% among films, against a bar of 3.5% and 19% for predicting no change", "least_change_taken_as_resolved": "7%"}, "dielectric constant κ": {"bar": "missed, with an error in a change of 37% (45% among films), against a bar of 15% and 90% for predicting no change", "least_change_taken_as_resolved": "57%"}, "mean bond length": {"bar": "missed, with an error in a change of 2.7% among films, against a bar of 2% and 22% for predicting no change", "least_change_taken_as_resolved": "4%"}, "mean coordination number": {"bar": "missed, with an error in a change of 13% (15% among films), against a bar of 10% and 69% for predicting no change", "least_change_taken_as_resolved": "17%"}}}, "atoms_in_the_cell": {"O": 60, "Sn": 21, "Zn": 18}, "density_g_per_cm3": 6.27, "youngs_modulus_gpa": 119.293, "mean_coordination": 5.231, "mean_bond_length_angstrom": 2.031, "formation_energy_ev_per_atom": -1.68, "static_dielectric_constant": 14.79, "refractive_index": 2.146, "bulk_modulus_gpa": 113.041, "shear_modulus_gpa": 45.046, "electronic_dielectric_constant": 4.337, "hse06_gap_between_levels_at_gamma_ev": 2.104, "failures": [], "structure_from_the_learned_potential": {"cubic_cell_side_angstrom": 10.747, "positions_angstrom": {"O": [[7.627, 3.394, 9.737], [4.77, 10.617, 7.565], [10.241, 10.239, 1.726], [7.297, 2.994, 3.701], [2.808, 6.874, 5.224], [2.513, 9.593, 9.771], [1.823, 1.422, 0.845], [0.165, 7.372, 0.97], [3.75, 3.497, 10.483], [0.449, 6.164, 6.319], [1.222, 8.76, 6.742], [7.359, 5.866, 6.531], [10.297, 0.245, 5.949], [8.125, 7.967, 2.097], [9.085, 7.754, 4.544], [0.84, 8.662, 3.8], [2.853, 8.797, 1.728], [6.947, 5.976, 3.59], [7.789, 6.443, 10.504], [6.901, 1.891, 1.407], [7.368, 0.215, 7.122], [1.746, 0.885, 3.954], [7.627, 0.088, 9.904], [3.513, 6.122, 2.873], [3.933, 2.887, 6.724], [5.769, 8.04, 5.552], [3.905, 7.694, 7.619], [4.334, 3.304, 2.31], [1.786, 2.373, 8.883], [1.83, 4.34, 1.318], [10.696, 0.215, 8.952], [9.188, 4.689, 5.327], [0.892, 7.446, 9.091], [9.245, 8.752, 9.656], [2.062, 0.699, 6.638], [4.79, 0.737, 10.576], [7.261, 10.001, 4.241], [5.428, 2.407, 8.645], [5.2, 5.386, 8.565], [4.849, 1.373, 4.96], [9.378, 5.766, 8.114], [10.644, 4.956, 10.247], [5.348, 8.712, 10.487], [5.301, 8.597, 2.977], [9.861, 3.027, 8.174], [5.135, 5.068, 5.543], [2.261, 3.716, 4.222], [2.284, 5.065, 7.982], [9.72, 1.898, 0.648], [6.497, 7.774, 8.344], [10.204, 2.436, 3.331], [5.641, 5.594, 0.893], [8.955, 8.64, 7.039], [4.596, 0.499, 2.425], [7.032, 3.061, 6.458], [8.972, 4.576, 1.656], [3.34, 9.552, 4.777], [3.364, 6.509, 10.566], [0.83, 3.042, 6.156], [0.248, 5.602, 3.412]], "Sn": [[3.434, 7.991, 3.491], [7.103, 4.502, 4.989], [7.072, 7.988, 3.894], [1.316, 10.114, 5.242], [0.146, 3.926, 4.472], [5.502, 6.564, 6.889], [2.066, 7.0, 7.33], [9.665, 6.739, 9.877], [6.563, 1.776, 10.185], [9.981, 8.455, 2.537], [0.289, 1.554, 7.443], [8.588, 2.718, 2.141], [9.194, 6.68, 6.294], [2.747, 2.103, 5.307], [3.72, 1.804, 1.155], [2.037, 7.958, 0.068], [3.732, 5.02, 1.224], [5.716, 1.546, 6.844], [5.786, 6.797, 10.058], [7.645, 9.412, 8.452], [3.82, 3.774, 8.49]], "Zn": [[5.703, 2.131, 3.125], [5.322, 10.406, 4.077], [8.012, 3.924, 7.901], [8.523, 10.306, 5.642], [0.136, 5.242, 1.529], [1.473, 3.391, 10.488], [9.489, 3.378, 10.158], [0.97, 6.864, 4.557], [0.569, 1.051, 2.349], [7.51, 5.862, 1.668], [4.346, 9.217, 6.403], [1.713, 0.568, 9.814], [0.348, 4.545, 7.812], [4.818, 9.623, 1.309], [3.546, 5.087, 4.529], [4.374, 9.921, 9.282], [10.686, 9.154, 8.169], [9.467, 0.006, 10.714]]}}, "structure_relaxed_by_dft": {"cubic_cell_side_angstrom": 10.703, "positions_angstrom": {"O": [[7.562, 3.407, 9.722], [4.757, 10.582, 7.53], [10.187, 10.189, 1.739], [7.289, 2.954, 3.708], [2.822, 6.845, 5.225], [2.497, 9.542, 9.705], [1.801, 1.423, 0.83], [0.162, 7.336, 0.968], [3.79, 3.471, 10.468], [0.446, 6.135, 6.291], [1.217, 8.729, 6.711], [7.328, 5.844, 6.51], [10.253, 0.251, 5.91], [8.082, 7.927, 2.068], [9.051, 7.741, 4.515], [0.86, 8.625, 3.776], [2.836, 8.781, 1.697], [6.93, 5.941, 3.576], [7.76, 6.413, 10.45], [6.868, 1.872, 1.408], [7.35, 0.217, 7.092], [1.752, 0.886, 3.925], [7.592, 0.105, 9.856], [3.463, 6.111, 2.853], [3.917, 2.901, 6.678], [5.752, 8.006, 5.525], [3.892, 7.672, 7.609], [4.316, 3.3, 2.339], [1.828, 2.387, 8.835], [1.831, 4.321, 1.312], [10.657, 0.224, 8.914], [9.149, 4.681, 5.303], [0.882, 7.41, 9.051], [9.206, 8.73, 9.626], [2.057, 0.701, 6.616], [4.753, 0.719, 10.543], [7.232, 9.967, 4.201], [5.39, 2.386, 8.605], [5.168, 5.345, 8.528], [4.836, 1.373, 4.939], [9.327, 5.738, 8.086], [10.62, 4.915, 10.185], [5.364, 8.679, 10.434], [5.273, 8.543, 2.942], [9.801, 3.002, 8.149], [5.119, 5.035, 5.502], [2.233, 3.702, 4.187], [2.269, 5.047, 7.961], [9.699, 1.885, 0.651], [6.476, 7.725, 8.297], [10.157, 2.409, 3.336], [5.627, 5.578, 0.912], [8.916, 8.608, 7.006], [4.552, 0.499, 2.432], [7.024, 3.049, 6.447], [8.942, 4.543, 1.64], [3.332, 9.522, 4.758], [3.375, 6.487, 10.516], [0.828, 3.046, 6.143], [0.221, 5.593, 3.397]], "Sn": [[3.399, 7.979, 3.46], [7.079, 4.474, 4.974], [7.032, 7.951, 3.861], [1.315, 10.077, 5.215], [0.137, 3.912, 4.458], [5.466, 6.524, 6.857], [2.059, 6.97, 7.298], [9.633, 6.713, 9.843], [6.515, 1.774, 10.148], [9.934, 8.404, 2.538], [0.278, 1.554, 7.403], [8.556, 2.69, 2.139], [9.159, 6.66, 6.268], [2.746, 2.098, 5.276], [3.693, 1.808, 1.165], [2.03, 7.92, 0.059], [3.725, 4.996, 1.224], [5.711, 1.543, 6.81], [5.756, 6.755, 10.01], [7.601, 9.371, 8.424], [3.767, 3.727, 8.469]], "Zn": [[5.682, 2.115, 3.133], [5.292, 10.351, 4.063], [7.963, 3.965, 7.894], [8.488, 10.255, 5.611], [0.141, 5.216, 1.521], [1.419, 3.372, 10.449], [9.426, 3.362, 10.118], [0.988, 6.83, 4.537], [0.562, 1.046, 2.328], [7.487, 5.83, 1.658], [4.329, 9.177, 6.382], [1.721, 0.567, 9.761], [0.34, 4.525, 7.798], [4.821, 9.604, 1.287], [3.528, 5.059, 4.5], [4.358, 9.871, 9.236], [10.647, 9.125, 8.134], [9.42, 10.693, 10.678]]}}, "run_times": ["melt and quench on the learned potential PET-MAD-S 1.6, 2 runs (99 atoms): 8,709 to 11,891 s each on 4 vCPUs (AMD EPYC).", "r²SCAN response to a field in our DFT code, 4 runs (99 atoms): 26 to 34 s each on one H100."]}